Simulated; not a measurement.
{"formula": "Sr2Ge2Se5", "space_group": "P2_1/c", "property": "point defect", "of": {"defect": "Sb on Se's site", "site": ["Se", "4e", 0.0996, 0.0887, 0.9406]}, "method": {"name": "HSE06 supercell at one k-point, with the atoms held where r²SCAN+rVV10 left them after a search in PBEsol, and corrected for its size", "program": "VASP 6.6.1, with our DFT code for the band gap and the permittivities, and pydefect 0.10.1 for the correction"}, "notes": ["Charges from +1 to −1 were calculated, in a supercell of 72 atoms whose images lie 12.1 Å apart. There, at one mean-value k-point, away from Γ, VASP relaxed twelve defect structures with PBEsol, and then, with r²SCAN+rVV10, the best at each charge that the defect held. A relaxation stops, often at its first step in the second functional, once it is predicted to gain under 4 meV more in the first or 8 meV in the second, and that gain is counted. One that runs out of steps may have up to 50 meV left. The size correction (after Kumagai and Oba) uses a static permittivity of 11.5 to 15.6 by axis. Of three sites it is on the one that is lowest at a charge of −1, by 0.57 and 0.88 eV in PBEsol. Its other charges were started only there, and on another site its levels may differ. Of the five sites that Se has, only three were calculated.", "Only the nearest neighbours are listed, so longer bonds may be left out.", "The remaining notes are on the crystal's structure and ground state.", "The gap in r²SCAN+rVV10 is typically 20 to 30% too narrow, by our tests."], "values": {"host_band_gap_eV": 2.15, "stable_charges": [1, -1], "further_charges_may_be_stable": true, "transition_levels": [{"charges": "+1/-1", "above_valence_band_eV": 1.26, "below_conduction_band_eV": 0.89}]}, "structure": {"cell": {"a": 8.451, "b": 12.29, "c": 12.094, "beta": 130.58}, "sites": [["Sr", "4e", 0.0142, 0.1625, 0.4685], ["Sr", "4e", 0.4597, 0.6971, 0.5211], ["Ge", "4e", 0.1589, 0.0507, 0.1638], ["Ge", "4e", 0.4861, 0.0195, 0.6879], ["Se", "4e", 0.0656, 0.2056, 0.2214], ["Se", "4e", 0.0996, 0.0887, 0.9406], ["Se", "4e", 0.253, 0.5575, 0.9575], ["Se", "4e", 0.3224, 0.5079, 0.286], ["Se", "4e", 0.4776, 0.7125, 0.7928]], "relaxed_in": "r²SCAN+rVV10", "starting_structure": "a calculated one from the Materials Project"}, "ground_state": {"method": "r²SCAN+rVV10", "program": "our DFT code", "energy_above_hull_meV_per_atom": 0, "magnetic_order": "none"}, "notes_on_the_results": {"notes": ["VASP then ran HSE06 on three of the defect's structures and on the perfect cell, with the atoms held. Those are the states that were stable in r²SCAN or might become so, and the hybrid hasn't tested any other charge. The valence-band top is the perfect cell's highest level, moved by r²SCAN's step from its k-point to the true top, and the gap of 2.1 eV is HSE06's by our DFT code.", "As the Fermi level rises through the gap, the defect's charge goes from +1 to −1. (+1/−1) lies 1.26 eV above the valence-band top and 0.89 eV below the conduction-band bottom. It takes more than one electron at once, but there the charge 0 lies 0.07 eV higher, so near that a negative U isn't shown.", "Counting from the valence-band top, the study from r²SCAN+rVV10's energies, in the same gap, has (+1/0) at 1.15 eV; (0/−1) at 1.20 eV.", "At a charge of −1, it has 2 Ge at 2.54 to 2.60 Å, where Se had 2 Ge at 2.39 to 2.45 Å, and lies 0.3 Å off the site. At a charge of +1, it has 1 Se at 2.62 Å and 2 Ge at 2.64 to 2.69 Å, where Se had 2 Ge at 2.39 to 2.45 Å, and one Se atom has moved 1.2 Å towards the defect's site."], "on_the_method": {"known_error": "Only two deep acceptors' levels were checked, which were 0.06 and 0.13 eV deeper than measured."}}, "run_times": {"this_property": ["Our DFT code, r²SCAN single point (36 atoms, 12 k-points): 48 s on 4 vCPUs (AMD EPYC).", "Our DFT code, r²SCAN single point (36 atoms, 54 k-points): 38 s on 16 vCPUs (AMD EPYC).", "Our DFT code, r²SCAN single point with band energies, 3 runs (36 atoms, 12 k-points): from 33 s (bands at 29 k-points) to 57 s (bands at 54 k-points) on 16 vCPUs (AMD EPYC), summing to 2.0 min.", "Our DFT code, HSE06 single point with band energies (36 atoms, 8 k-points, bands at 2 k-points): 6.0 min on 32 vCPUs (AMD EPYC).", "Our DFT code, r²SCAN single point with band energies (36 atoms, 24 k-points, bands at 4 k-points): 19 s on 16 vCPUs (AMD EPYC).", "Our DFT code, r²SCAN DFPT Γ-point phonons, permittivity and Born charges with their ground state (36 atoms, 24 k-points, further k-points of its own for the field's response): 7.3 min on 16 vCPUs (AMD EPYC).", "pydefect, finite-size charge corrections, 13 runs: 2 to 4 s each on 4 vCPUs (AMD EPYC), summing to 35 s.", "Its runs, timed or not, include those on the perfect crystal, and the semilocal search for the defect's structures."]}}